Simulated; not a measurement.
{"fragment": "AlBrCl2", "formula": "AlBrCl2", "face": "D0₂₃-ZrAl₃(110)", "about": "Part of a network of reactions for the thermal atomic layer deposition of ZrAl3 on itself. The slab was cut from the crystal at rev-vdW-DF2's lattice (a = 4.007, c = 17.296 Å), and is 8.6 Å thick, with its lowest 57% of atoms held and Al outermost. In rev-vdW-DF2 it had the lowest surface energy of 26 endings of 5 low-index faces that aren't polar, each in its smallest cell, at chemical potentials midway between those of the film's equilibria with its two neighbouring solids. In rev-vdW-DF2's tests of this slab with Cl, CO and an adatom, a finer k-mesh than the energies' moved an energy of adsorption by up to 0.03 eV (1.9%), a wider cell (where the site was the same) by 0.01 eV (0.7%), and more held layers by 0.05 eV (3.6%), where the percentages are of those energies' mean size. The film is taken to be this form of the crystal, though it may grow in another, or be amorphous.", "method": "Plane-wave PAW DFT. rev-vdW-DF2 made the structures and vibrations, from starts that learned potentials proposed, and r²SCAN+rVV10, optB88-vdW and RPBE are single points on those structures. optB88-vdW is close kin to rev-vdW-DF2, so their agreement shows little, and RPBE has no dispersion, so it binds large fragments too weakly. A star marks what is adsorbed. Each fragment is alone in its cell on a clean face, where a film that grows is crowded and rough. Energies are electronic, with no zero-point energy unless they say so. The slab is Al66Zr18, with its lowest 48 atoms held, in a cell of 1.47 nm² by 25 Å, with a dipole correction. Its k-mesh is 2×2 shifted for structures and 3×3 shifted for energies, which are extrapolated from a Gaussian smearing of 0.2 eV. Each energy had a search for lower electronic states. rev-vdW-DF2's also tested for a magnet, and the other methods have spin only where it found one. Free molecules and solids were relaxed in rev-vdW-DF2 too, in cells and meshes of their own, and each method has one cutoff for them and the slab. Atoms count as bonded within 1.22 times the sum of their covalent radii plus 0.1 Å, and hollows of different stacking aren't told apart. Wavenumbers are with the slab held still, so by the reduced mass the stretch of a bond to one of its atoms is too low, by up to about half where that atom is much the lighter.", "search": "The learned potential PET-MAD relaxed 112 starts, which were made by docking it at random sites. It then tried 64 changes to the lowest. Another learned potential relaxed 144 more starts. DFT relaxed 5 of the proposed structures.", "known_errors": ["Against 9 binding energies of H, O and small molecules on Ru, Rh and Ir, derived from measurements, the mean absolute error was 0.33 eV (29% of the mean size) in rev-vdW-DF2, 0.49 (43%) in r²SCAN+rVV10, 0.33 (29%) in optB88-vdW and 0.29 (25%) in RPBE. In rev-vdW-DF2, all of them were too strong. RPBE's error is mostly that of NH₃ and two alkanes, which it binds too weakly or not at all. In rev-vdW-DF2, 7 differences between them of over 0.2 eV (0.61 on average) were 25% off, and 100% had the right sign. So rev-vdW-DF2 missed our pass mark (0.2 eV and 25%, with differences under 50% off and 85% right in sign). Trends between faces are barely tested. No measured case had a halogen, a precursor or a large ligand, or was on Mo or a compound.", "In all 26 whole reactions that were checked against tabulated enthalpies (of metal halides, carbonyls and RuO₄), all four methods put the way from the gaseous precursor to the film too far uphill, by a mean 1.6 to 1.9 eV a molecule (47% to 57% of the mean size). Their spread doesn't show this error, and how it's shared among the steps is unknown.", "A random 75 early fragments were searched again, about three times as hard and from another seed. In rev-vdW-DF2 that found a state over 0.1 eV lower (3% of a mean formation energy) in 6 of them, by at most 0.8 eV. The larger ones among them had had about 50 to 65 starts on PET-MAD, where later ones have 112."], "first_starts_that_became_something_else_on_PET-MAD": {"AlCl2* + Br*": 6, "AlBrCl* + Cl*": 5, "AlCl* + Br* + Cl*": 1}, "adsorption_energy_eV": {"reaction": "AlBrCl2(g) → AlBrCl2*", "rev-vdW-DF2": -2.26, "r²SCAN+rVV10": -2.35, "optB88-vdW": -2.25, "RPBE": -1.4, "range": "0.95 eV, 46% of their mean size (0.10 eV without RPBE)", "signs": "agree"}, "formation_energy_eV": {"reaction": "Al(solid) + HBr(g) + 2 HCl(g) → AlBrCl2* + 1.5 H2(g)", "rev-vdW-DF2": -5.26, "r²SCAN+rVV10": -5.48, "optB88-vdW": -5.52, "RPBE": -4.29, "range": "1.23 eV, 24% of their mean size (0.26 eV without RPBE)", "signs": "agree"}, "desorption": {"about": "Whole, by detailed balance with an ideal gas, assuming that every collision sticks with no barrier, on 15 sites a nm². It may react sooner. The adsorbate's atoms vibrate harmonically on a rigid slab, with imaginary modes and those under 50 cm⁻¹ raised to that, which understates the entropy of what is loosely bound.", "°C": [200, 300, 400], "rev-vdW-DF2_zero_point_change_on_adsorbing_eV": 0.01, "free_energy_of_adsorption_at_10_Pa_eV": {"rev-vdW-DF2": [-0.94, -0.68, -0.42], "r²SCAN+rVV10": [-1.03, -0.77, -0.51], "optB88-vdW": [-0.92, -0.66, -0.4], "RPBE": [-0.07, 0.19, 0.45]}, "log10_rate_constant_per_s": {"rev-vdW-DF2": [-6.3, -2.2, 0.6], "r²SCAN+rVV10": [-7.2, -3.0, -0.1], "optB88-vdW": [-6.1, -2.1, 0.7], "RPBE": [3.0, 5.4, 7.1], "range": [10.2, 8.4, 7.2], "range_without_RPBE": [1.1, 0.9, 0.8]}}, "in_rev-vdW-DF2": {"bonded": "Al to 4 Al and 1 Zr; Cl to 1 Al (×2)", "bonds_to_the_slab_Å": {"Al1–Zr(s)": [2.85], "Al1–Al(s)": [2.91, 2.98, 3.05, 3.1], "Cl3–Al(s)": [2.36], "Cl4–Al(s)": [2.39]}, "own_bonds_Å": {"Al1–Br2": 2.34, "Al1–Cl3": 2.38, "Al1–Cl4": 2.33}, "bader_charge_e": -1.23, "bader_charges_e": {"Al1": 1.28, "Br2": -0.77, "Cl3": -0.87, "Cl4": -0.87}, "work_function_eV": {"clean": 4.21, "with_it": 4.72}, "d_band_centre_of_the_bonded_atoms_when_clean_eV": 1.24, "largest_move_of_a_slab_atom_Å": 0.14, "wavenumbers_cm-1": "17 44 62 68 114 130 158 174 184 294 319 362", "poses_and_their_eV_above_it_on_the_structures_mesh": [["Al to 4 Al and 1 Zr; Cl to 1 Al (×2)", 0.0], ["Al to 4 Al and 1 Zr; Br to 1 Al; Cl to 1 Al", 0.0], ["Al to 3 Al and 1 Zr; Br to 1 Al; Cl to 1 Al (×2)", 0.01], ["Al to 4 Al and 1 Zr; Br to 1 Al; Cl to 1 Al (×2)", 0.01]], "structure_Å": "Al1 0.00 0.00 1.38; Br2 -1.34 -1.28 2.81; Cl3 2.14 -0.24 2.39; Cl4 -0.37 2.16 2.18; Zr(s) 0.06 -0.15 -1.47; Al(s) 2.54 -0.62 0.09; Al(s) 0.55 -2.65 -0.04; Al(s) -2.56 0.36 -0.33; Al(s) -0.51 2.49 -0.18"}, "run_times": ["a search for a fragment's poses with the learned potential PET-MAD (88 atoms): 478 s on 16 vCPUs (Intel Xeon).", "relaxations with a learned potential, and not DFT (88 atoms): 7 s on one shared H100.", "rev-vdW-DF2 relaxation of a slab, 6 runs (84 to 88 atoms): 34 to 162 s each on 16 vCPUs (AMD EPYC, Intel Xeon).", "rev-vdW-DF2 single point on a slab, with a search for lower electronic states, 4 runs (84 to 88 atoms): 63 to 759 s each on 16 vCPUs (AMD EPYC, Intel Xeon).", "r²SCAN+rVV10 single point on a slab, with a search for lower electronic states, 2 runs (84 to 88 atoms): 99 to 137 s each on 16 vCPUs (AMD EPYC).", "optB88-vdW single point on a slab, with a search for lower electronic states, 2 runs (84 to 88 atoms): 56 s each on 16 vCPUs (AMD EPYC).", "RPBE single point on a slab, with a search for lower electronic states, 2 runs (84 to 88 atoms): 29 to 31 s each on 16 vCPUs (AMD EPYC).", "rev-vdW-DF2 force constants of an adsorbate by finite differences in the DFT code (88 atoms): 616 s on 16 vCPUs (Intel Xeon)."]}